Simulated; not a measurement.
{"formula": "HfTi3Fe2", "space_group": "P4/mmm", "property": "magnetic moments under pressure", "method": {"name": "r²SCAN, from cells of slightly less and more volume with the shape and atoms relaxed, at 0 K", "program": "dft", "known_error": "In our tests of r²SCAN on three strongly magnetic metals, the net moment's fall with pressure was within 12% of the measured one in two of them, but three times too small in YFe₂, and in 29 crystals whose d ln m/d ln V was 1 or more, another meta-GGA found no magnetic order in half, and typically differed by a factor of two in the rest."}, "notes": ["The values leave out spin–orbit coupling.", "The remaining notes are on the crystal's structure and ground state.", "r²SCAN puts the magnetic metals Cr, Fe and Co too low in energy beside many of their compounds, so one that has been made can seem unstable, most of all where that element is among its competing phases.", "r²SCAN can give a metal moments that are too large, or that the real one lacks, and can choose the wrong order."], "values": {"log_moment_slope_with_log_volume": 4.36, "hydrostatic_bulk_modulus_GPa": 108}, "structure": {"cell": {"a": 3.041, "c": 9.98}, "sites": [["Hf", "1a", 0, 0, 0], ["Ti", "1d", 0.5, 0.5, 0.5], ["Ti", "2h", 0.5, 0.5, 0.2104], ["Fe", "2g", 0, 0, 0.3507]], "relaxed_in": "r²SCAN", "starting_structure": "a calculated one from the Alexandria database"}, "ground_state": {"method": "r²SCAN", "program": "dft", "energy_above_hull_meV_per_atom": 67, "magnetic_order": "ferrimagnetic"}, "notes_on_the_results": {"notes": ["With 2% less and more volume (steps of 0.02 in ln V), and the shape and atoms relaxed, in the same magnetic order, the pressure changes by +2.26 and −2.07 GPa, which is a bulk modulus of 108 GPa. Each 1% of volume changes a by 0.35% and c by 0.31%.", "The integral of the spin density's size, which is 1.00 μB per atom, changes by −8.83% when squeezed and by +8.61% when stretched, so d ln m/d ln V is 4.36. The net moment changes by −0.025 and +0.039 μB per formula unit."]}, "run_times": {"this_property": ["r²SCAN relaxation in a fixed cell, 7 runs (6 atoms, 972 k-points, spin-polarised): from 20 s to 46 s (both of those: 3 steps) on 16 vCPUs (Intel Xeon), summing to 3.6 min."]}}